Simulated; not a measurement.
{"material": "amorphous Sb₂₂Te₇₈", "family": "selector and phase-change alloys", "design": {"base": "Te", "second": "Sb", "second_percent": 22, "third": null, "third_percent": 0, "fourth": null, "fourth_percent": 0}, "nominal_atomic_percent": {"Sb": 22.0, "Te": 78.0}, "method": "A learned potential (a NEP) cooled 6 melts of about 100 atoms (starting temperature 1200 K) at 0.7 to 6.3 K/ps, under 0.3 GPa, and another, PET-MAD, annealed them. r²SCAN+rVV10 then relaxed each glass's atoms and volume at 0 K. The melts were cooled under a load, which was chosen to bring six trial glasses near their measured densities. So fast a quench leaves more disorder than a real glass has, and the composition may really crystallise or unmix. VASP then calculated the cells in r²SCAN+rVV10 at one k-point, without spin. A cell counts as relaxed if no force is over 0.15 eV/Å. A learned potential proposes how the ions follow a strain or a field, and directions in which it slides are pinned. That can leave one cell's modulus a fifth too high. The moduli are Voigt's averages, an upper bound. Neighbours are counted within 0.4 Å of the sum of their covalent radii but not across four-membered rings, and their means are over the atoms. The mean bond length averages each kind of bond's median. The formation energy is from the elements' crystals and molecules, whose runs had their own cutoff and k-meshes, with no correction. The electrons' responses are plain r²SCAN's. The spectrum is of independent electrons on a finer mesh, with the empty bands raised by HSE06's shift. Tauc's line is fitted where α is 100,000 to 400,000 per cm. The index is at 1550 nm, from that spectrum alone. The index leaves out the defects' absorption, below the Tauc gap or under 0.25 eV in r²SCAN. A nearly gapless cell's index can be a fifth from the others'.", "check_against_measurements": {"summary": "Against measurements on chalcogenide films and glasses, this method's mean error, and its root-mean-square error in a change, were: density 3% low and 4% (32 cases, and 1 with no value); Young's modulus 14% low and 20% (32 cases); index 7% high and 11% (18 cases); dielectric constant κ 4% high and 24% (8 cases, and 2 with no value); Tauc gap 22% low and 29% (27 cases). Over amorphous materials of all sorts, they were 1% high and 2% for 50 bond lengths, and 1% high and 13% for 53 coordination numbers. Between like materials the Tauc gap did no better than predicting no change. There were too few cases to judge dielectric constant κ. No formation energy or thermal conductivity was compared.", "properties": {"density": {"bar": "met", "least_change_taken_as_resolved": "10%"}, "Young's modulus": {"bar": "missed, with an error in a change of 20%, against a bar of 13% and 44% for predicting no change", "least_change_taken_as_resolved": "22%"}, "refractive index": {"bar": "missed, with an error in a change of 11%, against a bar of 3.5% and 22% for predicting no change", "least_change_taken_as_resolved": "13%"}, "mean bond length": {"bar": "missed, with an error in a change of 2.7% among films, against a bar of 2% and 22% for predicting no change", "least_change_taken_as_resolved": "4%"}, "mean coordination number": {"bar": "missed, with an error in a change of 13% (15% among films), against a bar of 10% and 69% for predicting no change", "least_change_taken_as_resolved": "17%"}}, "failed": {"Tauc gap, between like materials": "an error in a change of 29%, against a bar of 9% and 24% for predicting no change"}}, "density_g_per_cm3": {"mean": 5.897, "standard_error": 0.01, "cells": 6}, "youngs_modulus_gpa": {"mean": 20.91, "standard_error": 0.258, "cells": 6}, "refractive_index": {"mean": 5.227, "standard_error": 0.145, "cells": 4}, "mean_coordination": {"mean": 2.523, "standard_error": 0.034, "cells": 6}, "mean_bond_length_angstrom": {"mean": 2.899, "standard_error": 0.005, "cells": 6}, "formation_energy_ev_per_atom": {"mean": 0.054, "standard_error": 0.002, "cells": 6}, "reuss_lower_bound_on_youngs_modulus_gpa": 18.145, "neighbours": {"Sb": {"Sb": {"number": 0.045, "median_distance_angstrom": 2.95}, "Te": {"number": 3.348, "median_distance_angstrom": 2.924}}, "Te": {"Sb": {"number": 0.944, "median_distance_angstrom": 2.924}, "Te": {"number": 1.333, "median_distance_angstrom": 2.864}}}, "notes_on_the_results": {"remarks": ["3 of the 6 melts showed Bragg peaks at first, and ended amorphous only when cooled again, faster.", "Cell 1 gave no response to a field. Its gap in r²SCAN is under 0.25 eV, which is too narrow for a finite field.", "Cell 2 gave no response to a field. Its gap in r²SCAN is under 0.25 eV, which is too narrow for a finite field.", "Cell 3 gave no response to a field. Its gap in r²SCAN is under 0.25 eV, which is too narrow for a finite field.", "Cell 4 gave no response to a field. Its gap in r²SCAN is under 0.25 eV, which is too narrow for a finite field.", "HSE06's highest filled and lowest empty levels at Γ, which may be a defect's, lie 0.36, 0.21, 0.18, 0.30 eV apart in the cells. It puts the six levels on each side of the gap 0.21 eV further apart, on average, than r²SCAN does.", "No Tauc gap is given, since the fitted line ends below the cells' lowest transitions.", "The cells' own indices are 5.429, 5.083, 5.516, 4.911, and those cells' mean density is 5.903 g/cm³.", "These cells' mean spectrum absorbs at the index's wavelength (α is about 100,000 cm⁻¹), so that figure is the real part."]}, "run_times": ["melt and quench on a learned NEP in LAMMPS, and an anneal on PET-MAD-S 1.6, 6 runs (100 atoms): 604 to 1,036 s each on 4 vCPUs (Intel Xeon).", "r²SCAN+rVV10 relaxation in VASP, 6 runs (100 atoms): 1,411 to 2,833 s each on 16 vCPUs (AMD EPYC, Intel Xeon).", "a step, with no result, 4 runs: 147 to 237 s each on 16 vCPUs (AMD EPYC, Intel Xeon).", "r²SCAN+rVV10 elastic constants in VASP, 6 runs (100 atoms): 1,376 to 2,138 s each on 16 vCPUs (AMD EPYC, Intel Xeon).", "HSE06 levels in VASP, 4 runs (100 atoms): 206 to 456 s each on 16 vCPUs (AMD EPYC).", "r²SCAN optical spectrum in VASP, 4 runs (100 atoms): 561 to 1,179 s each on 16 vCPUs (AMD EPYC)."]}